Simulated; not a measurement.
{"formula": "BaC2S2O6F6", "space_group": "C2/c", "property": "band gap", "method": {"name": "HSE06, without phonons or spin–orbit coupling, but for the values that name the coupling", "program": "dft"}, "notes": ["HSE06's band edges were sought on its k-mesh, at points where the ground state's bands lie at or near their edges, and where its own levels pointed to a narrower gap. So a place that symmetry doesn't fix is usually taken from those bands, and is only rough.", "Coordinates of k are in the reciprocal axes of the conventional cell."], "caution": "The crystal's structure or ground state is in some doubt; see the notes after the results.", "values": {"band_gap_eV": 8.53, "gap_type": "direct", "valence_top_at": "near k = (0, 0.05, 0)", "conduction_bottom_at": "near k = (0, 0.05, 0)", "least_direct_gap_eV": 8.53, "band_gap_with_spin_orbit_eV": 8.53}, "structure": {"cell": {"a": 21.574, "b": 4.755, "c": 9.532, "beta": 108.65}, "sites": [["Ba", "4e", 0, 0.0568, 0.25], ["C", "8f", 0.1706, 0.3321, 0.5618], ["S", "8f", 0.0896, 0.4883, 0.5377], ["O", "8f", 0.05, 0.2455, 0.5509], ["O", "8f", 0.0695, 0.4091, 0.885], ["O", "8f", 0.0992, 0.3003, 0.1509], ["F", "8f", 0.1622, 0.1147, 0.4681], ["F", "8f", 0.1976, 0.2405, 0.6994], ["F", "8f", 0.2098, 0.4807, 0.0301]], "relaxed_in": "r²SCAN+rVV10", "starting_structure": "a measured one from the Crystallography Open Database"}, "ground_state": {"method": "r²SCAN+rVV10", "program": "dft", "energy_above_hull_meV_per_atom": 118, "band_gap_eV": 7.28, "magnetic_order": "none"}, "notes_on_the_results": {"notes": ["The valence bands are as high at the zone-boundary point k = (1, 0, 0), to within 0.01 eV.", "Spin–orbit coupling doesn't change the gap in r²SCAN on this structure, and so is taken not to change HSE06's.", "The remaining notes are on the crystal's structure and ground state.", "The crystal's relaxation moved far from the starting structure.", "Its volume ends 9% smaller than in the measured structure from which it began. The calculation leaves out thermal and zero-point expansion."], "on_the_method": {"known_error": "In our tests on 19 crystals other than halides to which it gave over 6 eV, HSE06 missed the measured gap, mostly an edge of absorption, by 0.65 eV on average, and was usually too narrow."}}, "run_times": {"this_property": ["HSE06 single point with band energies (34 atoms, 15 k-points, bands at 6 k-points): 46 s on 16 vCPUs (AMD EPYC).", "r²SCAN single point (34 atoms, 24 k-points): 16 s on 4 vCPUs (AMD EPYC).", "r²SCAN single point (34 atoms, 96 k-points): 17 s on 16 vCPUs (AMD EPYC).", "r²SCAN single point with band energies, 3 runs (34 atoms, 24 k-points): from 13 s (bands at 30 k-points) to 26 s (bands at 74 k-points) on 16 vCPUs (AMD EPYC), summing to 55 s.", "r²SCAN+SOC single point with band energies (34 atoms, 24 k-points, with a search for the band edges over many further k-points): 37 s on 16 vCPUs (AMD EPYC).", "Together these used 42 vCPU-minutes.", "Of these, the runs added for a study of the band edges with spin–orbit coupling (methods run: r²SCAN, r²SCAN+SOC) used 30 vCPU-minutes.", "A calculation may also rest on runs that weren't added for it."]}}